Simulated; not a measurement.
{"formula": "Sr2AuGa3Al4", "space_group": "P-4m2", "property": "Bader charges", "method": {"name": "r²SCAN, with Bader's analysis of the density", "program": "our DFT code", "known_error": "In our tests on over 100 crystals, our DFT code's and VASP's mean charges of an element differed by 0.01 e in the median, and by about 0.3 e at most, in perchlorates, where our DFT code's match a calculation with all the electrons."}, "notes": ["Sites are numbered by element in the order of the structure's list, and are given only where an element's atoms differ by 0.05 e or more.", "A Bader charge is not an oxidation state: in a salt it's usually smaller, and in an alloy it also counts how the atoms share the space.", "Our own script averages the atoms' charges, and gives any maximum of the density on a bond between two like atoms of a non-metal or metalloid to those atoms.", "Electrons between the atoms, as in an electride, count as an atom's unless the density has a maximum there.", "The values leave out spin–orbit coupling."], "structure": {"cell": {"a": 4.355, "c": 11.093}, "sites": [["Sr", "2g", 0, 0.5, 0.2467], ["Au", "1a", 0, 0, 0], ["Ga", "1b", 0.5, 0.5, 0], ["Ga", "2g", 0, 0.5, 0.6378], ["Al", "1c", 0.5, 0.5, 0.5], ["Al", "1d", 0, 0, 0.5], ["Al", "2g", 0, 0.5, 0.8714]], "relaxed_in": "r²SCAN", "starting_structure": "a calculated one from the Alexandria database"}, "values": {"mean_charges_e": {"Sr": 1.35, "Au": -2.06, "Ga": -1.63, "Al": 1.06}, "charges_of_unlike_sites_e": {"Ga1": -0.99, "Ga2": -1.95, "Al1": 0.88, "Al2": 0.88, "Al3": 1.25}, "mean_basin_volumes_Å3": {"Sr": 19.1, "Au": 31.6, "Ga": 28.9, "Al": 13.5}}, "ground_state": {"method": "r²SCAN", "program": "our DFT code", "energy_above_hull_meV_per_atom": 30, "magnetic_order": "none"}, "run_times": {"this_property": ["Our DFT code, r²SCAN single point with Bader charges (10 atoms, 384 k-points): 44 s on 4 vCPUs (AMD EPYC)."]}}